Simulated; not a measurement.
{"formula": "Ca3(BO3)2", "space_group": "Pnnm", "property": "large polarons", "method": {"name": "r²SCAN, by Fröhlich's model and Feynman's solution of it, from the band masses, the Born charges and the vibrations at Γ", "program": "dft", "known_error": "In our tests on six simple semiconductors and halides, the electrons' coupling lay within 20% of the value that follows from measurements in five (listed by Devreese, arXiv:cond-mat/0004497) and was half of it in CuCl (whose measured phonon we took from memory), and holes, edges of d or f bands and compounds of Pb, Bi or Po weren't tested."}, "notes": ["Masses are in electron masses, at the polar phonons' energy from each band edge, and α is the Fröhlich coupling. The model leaves out short-range forces, which can trap a carrier whatever its α.", "Here k is in the reciprocal vectors of the cell that is given.", "The remaining notes are on the crystal's structure and ground state.", "The gap in r²SCAN is typically 20 to 30% too narrow, by our tests."], "caution": "Some of these results are doubtful; see the notes after them.", "values": {"electron_frohlich_coupling": 2.48, "electron_polaron_binding_meV": 173, "electron_polaron_mass_m_e": 0.94, "hole_frohlich_coupling": null, "hole_polaron_binding_meV": null, "hole_polaron_mass_m_e": null, "mean_longitudinal_polar_phonon_meV": 67}, "structure": {"cell": {"a": 4.832, "b": 6.105, "c": 9.224}, "sites": [["Ca", "2a", 0, 0, 0], ["Ca", "4f", 0, 0.5, 0.1875], ["B", "4g", 0.4628, 0.2595, 0], ["O", "4g", 0.2613, 0.6843, 0], ["O", "8h", 0.1794, 0.7195, 0.3714]], "relaxed_in": "r²SCAN", "starting_structure": "a guess, made by putting other elements into another crystal's structure, and relaxing or resizing it with learned potentials"}, "ground_state": {"method": "r²SCAN", "program": "dft", "energy_above_hull_meV_per_atom": 28, "magnetic_order": "none"}, "notes_on_the_results": {"notes": ["ε∞ is 2.87 and ε₀ is 7.93, and 1/ε∞ − 1/ε₀, as a mean over directions, is 0.222. The longitudinal polar modes that screen most lie between 47 and 163 meV. One mean stands for them only roughly.", "Electrons, at Γ: the conductivity mass is 0.57, and α uses ⟨√m⟩² = 0.58. Summed over the polar modes, α is 2.48, and with a mean phonon of 68 meV the length √(ħ/2mω) is 9.9 Å. The polaron is bound by 173 meV, and its mass is 0.94.", "Holes, at Γ: the conductivity mass is 2.9, and α uses ⟨√m⟩² = 3.9. Summed over the polar modes, α is 6.39, and with a mean phonon of 68 meV the length √(ħ/2mω) is 3.8 Å. The polaron is bound by 492 meV, and its mass is 260. With the band's anisotropy, the coupling is taken to add to the polaron's mass as α = 9.65 would in a round band. By direction and band, the masses run from about 1.1 to 19 or more, so one mass stands for them only roughly. The polaron's binding and mass are unsure, since so strongly coupled a carrier may well trap itself and hop, which a large polaron's model doesn't describe. None of these numbers for the holes counts as a value, since in r²SCAN another valley at the zone-boundary point k = (0.5, 0.5, 0), or a flat stretch of the band, lies within 0.05 eV of their edge, and the model leaves that out.", "The remaining notes are on the crystal's structure and ground state.", "The crystal lies 28 meV per atom above another structure of this formula, a measured one (COD 9007607) in space group R-3c."]}, "run_times": {"this_property": ["r²SCAN DFPT Γ-point phonons, permittivity and Born charges with their ground state (22 atoms, 36 k-points, further k-points of its own for the field's response): 33 s on 16 vCPUs (Intel Xeon).", "r²SCAN single point with band energies (22 atoms, 36 k-points, bands at 56 k-points): 9 s on 16 vCPUs (Intel Xeon).", "r²SCAN single point with band energies, 3 runs (22 atoms, 36 k-points): from 10 s (bands at 4 k-points) to 13 s (bands at 11 k-points) on 4 vCPUs (Intel Xeon), summing to 36 s.", "Together these used 14 vCPU-minutes."]}}